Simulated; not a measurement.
{"formula": "Ni0.25Fe0.75Ta2O6", "space_group": "P4_2/mnm", "property": "random alloy", "of": {"alloy": "Ni1-xFexTa2O6", "x": 0.75}, "method": {"name": "r²SCAN+U (U = 2.5 eV on Fe and 2.4 eV on Ni) on a special quasirandom cell of 108 atoms, at 0 K and without the entropy of mixing; the gap is HSE06's without spin–orbit coupling, from that cell's highest filled level to its lowest empty one", "program": "The DFT code, and icet 4.0 for the arrangement", "known_error": "In our tests on 44 magnetic insulators of 3d metals, HSE06 missed the measured gap, mostly an edge of absorption, by 0.7 eV on average, and was usually too wide."}, "notes": ["The gap is that of one small arrangement, whose outermost levels may lie on a few atoms, so it can differ in a larger cell.", "In our tests two codes' mixing energies differed by up to 1.3 meV per atom, which here would be 0.06 eV in the interaction parameter.", "r²SCAN+U can choose the wrong magnetic order for an end member, or give one to a crystal that really has none.", "The cell holds only 3 Ni atoms, so it is a rough stand-in for a random alloy.", "The distances are means over each shared site's 6 nearest atoms.", "The formation energy is relative to Fe's fitted energy, Ni's fitted energy, bcc Ta and O₂'s fitted energy."], "structure": {"cell": {"a": 4.76, "c": 9.181}, "sites": [[{"Ni": 0.25, "Fe": 0.75}, "2a", 0, 0, 0], ["Ta", "4e", 0, 0, 0.3309], ["O", "4f", 0.3112, 0.3112, 0], ["O", "8j", 0.2941, 0.2941, 0.3214]], "relaxed_in": "r²SCAN+U", "starting_structure": "one between the relaxed NiTa2O6 and FeTa2O6, both begun in the structure of NiTa2O6, which is a measured one from the Crystallography Open Database"}, "values": {"band_gap_eV": 2.56, "mixing_energy_meV_per_atom": 0.5, "interaction_parameter_eV_per_shared_site": 0.022, "formation_energy_eV_per_atom": -2.849, "net_spin_moment_μB_per_atom": null, "mean_sizes_of_spin_moments_in_atomic_spheres_μB": {"Fe": 3.48, "Ni": 1.72}, "density_g_per_cm3": 8.22, "volume_Å3_per_atom": 11.55, "volume_above_vegards_law_percent": 0.0, "mean_nearest_neighbour_distances_Å": {"Ni–O": 2.1, "Fe–O": 2.14}}, "ground_state": {"method": "r²SCAN+U", "program": "dft", "energy_above_hull_meV_per_atom": 0}, "notes_on_the_results": {"notes": ["The cell's spins were started in the antiferromagnetic order that was found for FeTa2O6, with its ions' orbitals filled as in the end members. No other start was tried, so a lower state may exist, and a real alloy's spins may be disordered. The mixing energy is taken from each end member's own lowest state, which for NiTa2O6 is antiferromagnetic.", "The cell's net moment of 0.02 μB per atom doesn't count as a value, since it depends on how this one arrangement shares the atoms between the two directions of spin.", "The structure is the supercell's average, in NiTa2O6's symmetry, and the atoms lie up to 0.05 Å from its sites. A learned potential took the relaxation's first steps, and DFT finished it."]}, "run_times": {"this_property": ["r²SCAN+U single point, 9 runs: from 7 s (18 atoms, 75 k-points, light settings) to 1.9 min (18 atoms, 192 k-points, spin-polarised) on 4 vCPUs, summing to 4.7 min.", "r²SCAN+U single point (36 atoms, 32 k-points, spin-polarised, light settings): 9 s on 16 vCPUs (AMD EPYC).", "r²SCAN+U single point (36 atoms, 96 k-points, spin-polarised): 4 s on one H100 GPU.", "r²SCAN+U relaxation (18 atoms, 75 k-points, spin-polarised, 5 steps): 24 s on 4 vCPUs (Intel Xeon Platinum 8259CL).", "r²SCAN+U single point with band energies, 2 runs (36 atoms, 96 k-points, spin-polarised): 5 s (bands at 15 k-points) and 6 s (bands at 54 k-points) on one H100 GPU.", "r²SCAN+U single point with band energies (36 atoms, 24 k-points, bands at 13 k-points, spin-polarised): 29 s on 16 vCPUs (AMD EPYC).", "r²SCAN+U+SOC single point with band energies (36 atoms, 24 k-points, bands at 13 k-points): 19 s on one H100 GPU.", "The learned potential PET-OMat, first guess at the structure, which DFT may not use (18 atoms): 10 s on 4 vCPUs (AMD EPYC).", "r²SCAN+U single point, 11 runs: from 7 s (18 atoms, 75 k-points, light settings) to 32 s (36 atoms, 32 k-points, spin-polarised, light settings) on 4 vCPUs (AMD EPYC), summing to 3.1 min.", "r²SCAN+U single point, 5 runs (spin-polarised): from 14 s (36 atoms, 32 k-points, light settings) to 8.9 min (108 atoms, 45 k-points) on 16 vCPUs (AMD EPYC), summing to 10 min.", "r²SCAN+U search for the lowest filling of the orbitals, 2 runs (spin-polarised, light settings): 34 s (36 atoms, 12 k-points) and 40 s (18 atoms, 18 k-points) on 4 vCPUs (AMD EPYC).", "r²SCAN+U relaxation, 2 runs (spin-polarised): 14 s (18 atoms, 75 k-points, 6 steps) and 4.9 min (108 atoms, 12 k-points, 5 steps) on 16 vCPUs (AMD EPYC).", "r²SCAN+U single point with band energies, 5 runs (spin-polarised): from 59 s (36 atoms, 96 k-points, bands at 29 k-points) to 19 min (108 atoms, 45 k-points, bands at 67 k-points) on 16 vCPUs (AMD EPYC), summing to 48 min.", "The learned potential PET-OMat, relaxations of the shaken end members, with the choice of their supercell (108 atoms): 78 s on 4 vCPUs (AMD EPYC).", "icet and the learned potential PET-OMat, search for a special quasirandom structure, and its relaxation to start DFT from (108 atoms): 36 s on 4 vCPUs (AMD EPYC).", "HSE06 single point with band energies, 2 runs (108 atoms, 8 k-points, bands at 3 k-points, spin-polarised): 11 to 13 min each on 32 vCPUs (AMD EPYC).", "PBEsol+U single point, 2 runs (108 atoms, 4 k-points, spin-polarised): 43 to 47 s each on 16 vCPUs (AMD EPYC).", "PBEsol+U search for the lowest filling of the orbitals (108 atoms, 4 k-points, spin-polarised, light settings): 4.2 min on 16 vCPUs (AMD EPYC).", "Together these used 32 vCPU-hours and 34 s of an H100.", "Of these, the runs added for a random alloy's supercell (methods run: r²SCAN+U, a learned potential, HSE06, PBEsol+U) used 32 vCPU-hours and 15 s of an H100.", "A calculation may also rest on runs that weren't added for it.", "Its runs, timed or not, include those on its pure end members."]}}